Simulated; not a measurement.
{"formula": "Cs4Na2BiP", "space_group": "P-6m2", "property": "band gap", "method": {"name": "HSE06, without phonons or spin–orbit coupling, but for the values that name the coupling", "program": "dft", "known_error": "In our tests on 56 compounds of Tl, Pb or Bi, HSE06 without spin–orbit coupling missed the measured gap by 0.5 eV on average, and was usually too wide."}, "notes": ["The change that spin–orbit coupling makes to the gap is from HSE06 made self-consistent with it.", "The gap with the coupling is the one to compare with measurement.", "In our tests on 16 gaps under 4 eV, HSE06 with the coupling was 0.2 eV narrower than measured on average, and it can be 1 eV narrower in an ionic crystal.", "The remaining notes are on the crystal's structure and ground state.", "The ground state's two gaps alone don't show whether spin–orbit coupling has inverted the bands."], "caution": "Some of these results are doubtful; see the notes after them.", "values": {"band_gap_eV": 0.72, "gap_type": "direct", "valence_top_at": "Γ", "conduction_bottom_at": "Γ", "least_direct_gap_eV": 0.72, "band_gap_with_spin_orbit_eV": 0.27, "least_direct_gap_with_spin_orbit_eV": 0.27}, "structure": {"cell": {"a": 5.603, "c": 12.236}, "sites": [["Cs", "2g", 0, 0, 0.3469], ["Cs", "2h", "1/3", "2/3", 0.1742], ["Na", "1e", "2/3", "1/3", 0], ["Na", "1f", "2/3", "1/3", 0.5], ["Bi", "1a", 0, 0, 0], ["P", "1d", "1/3", "2/3", 0.5]], "relaxed_in": "r²SCAN+rVV10", "starting_structure": "a calculated one from the Open Quantum Materials Database"}, "ground_state": {"method": "r²SCAN+rVV10", "program": "dft", "energy_above_hull_meV_per_atom": 44, "band_gap_eV": 0.55, "band_gap_with_spin_orbit_eV": 0.18, "magnetic_order": "none"}, "notes_on_the_results": {"notes": ["In so narrow a gap the coupling may have inverted the bands, which this calculation doesn't check."]}, "run_times": {"this_property": ["HSE06 single point with band energies, 3 runs (8 atoms): from 15 s (18 k-points, bands at 2 k-points) to 98 s (75 k-points, bands at 5 k-points) on 16 vCPUs (Intel Xeon), summing to 2.6 min.", "HSE06+SOC single point (8 atoms, 32 k-points): 2.6 min on 16 vCPUs (Intel Xeon).", "HSE06+SOC single point with band energies, 2 runs (8 atoms, 32 k-points, bands at 3 k-points): 4.1 to 4.8 min each on 16 vCPUs (Intel Xeon).", "Together these used 3.8 vCPU-hours."]}}